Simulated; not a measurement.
{"film": "amorphous In₂O₃", "defect": "one H in an oxygen vacancy", "method": "Plane-wave PAW DFT in VASP 6.6.1, with the potentials In_d, Ga_d_GW, Zn, O and H, at 450 eV, in a periodic amorphous cell of about 72 metal atoms, made self-consistent at the one k-point (¼, ¼, ¼). Each run begins with a rough one in PBEsol, which in a charged cell gives a BRMIX warning, as it starts from neutral atoms. Every run is a single point at a structure that r²SCAN relaxed in our DFT code, in a cell that a learned potential had quenched. A defect's structure is a minimum from a search about one site. It needn't be the lowest there, nor its charge the stable one. The cell has one defect for about 100 O, and a uniform background cancels any charge. Its O are matched to the perfect film's by the least movement, which also names any vacant site, and a distance from the defect is from the nearest of that site and its H. r²SCAN and LAK are meta-GGAs, and HSE06 is a screened hybrid. A quadrupole coupling, as NMR sees it, is C_Q = eQV_zz/h, where V_zz is the largest principal value in size of the electric field gradient at the nucleus, with the atoms at rest and no spin. η is that tensor's asymmetry, from 0 to 1, and near 1 the sign of C_Q means little. Q is 2.85783 for ²H, −25.58 for ¹⁷O, 772 for ¹¹⁵In, 107 for ⁷¹Ga and 122 for ⁶⁷Zn, in mb (Pyykkö, Mol. Phys. 116, 1328, 2018), the last good to 8%. The cores are frozen, so their polarisation is left out. The atoms described are any H, any hydroxyl's O, the nearest metal to any H on metal and, where electrons are trapped, the nearby metal or pair of metals whose spheres gain most s electrons in r²SCAN. Beside an H, those must also match the metals that hold the electrons in our DFT code. If that leaves no O or no metal, the most changed one is added, which is that within 4 Å whose 1s level the defect moves most, up or down. In, Ga and Zn count as bonded to O within 2.65, 2.35 and 2.5 Å, and to H within 2.45, 2.2 and 2.25, and H to O within 1.3.", "film's_making": "The film is modelled by 7 cubic, periodic and stoichiometric cells of 180 atoms, with no surface and no hydrogen of their own. A learned potential cooled each from a melt, at 30 K/ps from 1,900 to 700 K, at no pressure. Most compositions were cooled more slowly, but those like this one then tend to crystallise. 5 more of this film's cells were dropped for beginning to crystallise. r²SCAN relaxed the cells to zero pressure, though a cube keeps a shear stress of about 1 GPa, and aged them: it put a vacancy (neutral, and +2) or a proton at each O, or a hydride beside each metal atom, relaxed, undid that and relaxed again, and kept any form that was over 0.04 eV lower with no O–O or metal–metal bond. A wider search can still find lower ones. A sputtered or ALD film isn't made so, and its structure may differ.", "known_errors": "Against PySCF's r²SCAN with all electrons in 11 small molecules, the gradients at In, Ga and Zn were on average 10 to 12% too small with the usual potentials, and 2 to 4% with semicore ones, which free the next s and p shells. With either they were about 4% too small at O, and 3% too large at H. In four cells of amorphous InGaZnO₄, semicore potentials raised In's by 10%, Ga's by 9% and Zn's by 4%. No value here is corrected for that. In five defects' cells with the usual potentials, a cutoff of 600 eV or four k-points moved an element's in r²SCAN by under 1% on average. No larger cell was tried, and no second code has repeated a film.", "lab_check": "Against seven measured couplings of Zn, Ga and O in crystalline oxides and hydroxides, r²SCAN's median miss was 20%, which misses our bar of 15%, LAK's 20% and HSE06's 18%. r²SCAN's were 20 to 26% too small at three Ga, 43% at the one Zn, and up to 17% too large at three O. With semicore potentials, which we tried afterwards, its median miss was 18%. We found none at In or H, or in a film.", "series": "Quadrupole couplings: single H atoms in oxygen vacancies in amorphous In₂O₃", "cell": {"name": "cell 6, site 162", "atoms_with_no_defect": "In72 O108", "side_Å": 13.45, "film's_density_g/cm³": 6.77}, "charge": "+1", "hydrogen_is": "H on metal", "metals_about_the_vacant_site_in_the_perfect_film": "In4", "atoms_within_4_Å_of_the_defect_or_described_below,_by_their_numbers_in_this_cell,_xyz_in_Å": "the vacant site: 0.04 0.22 0.25; H 179: 0.00 0.00 0.00; In 53: 1.31 -0.48 -1.17; In 18: -1.66 0.45 -1.25; In 17: -1.20 -1.25 1.64; O 157: 2.70 0.68 0.07; O 105: -2.40 -1.36 -0.14; In 40: 1.75 1.82 1.81; O 151: -0.61 -0.71 -2.66; O 100: 0.61 -2.17 1.75; O 122: 1.11 0.29 3.11; O 90: -2.44 1.99 -0.07; O 124: -0.66 2.14 -2.17; O 112: -2.00 0.36 2.62; O 162: -0.11 2.53 2.37; O 132: 1.81 0.26 -3.03; O 120: 2.03 -2.29 -1.83; O 144: -0.34 -3.71 -0.42; O 136: 2.06 3.57 0.45; In 50: -0.58 1.23 4.02", "nuclei": [{"nucleus": "²H of atom 179", "is": "an H on metal", "neighbours_(and_how_many_O_each_metal_has)": "In at 1.83 Å (4 O), In at 2.13 Å (5 O), In at 2.39 Å (4 O); nearest O at 2.76 and 2.79 Å", "C_Q_MHz": {"r²SCAN": 0.04, "LAK": 0.042, "HSE06": 0.041}, "η": {"r²SCAN": 0.5, "LAK": 0.51, "HSE06": 0.5}}, {"nucleus": "¹⁷O of atom 100", "is": "the most changed O within 4 Å", "neighbours_(and_how_many_O_each_metal_has)": "In at 2.04 Å (4 O), In at 2.10 Å (5 O), In at 2.10 Å (6 O)", "from_the_defect_Å": 2.86, "in_the_perfect_film": "In at 2.05 Å (5 O), In at 2.07 Å (5 O), In at 2.09 Å (6 O)", "moved_from_there_Å": 0.18, "in_the_perfect_film_in_r²SCAN": {"C_Q_MHz": 4.57, "η": 0.7}, "C_Q_MHz": {"r²SCAN": -4.6, "LAK": -4.34, "HSE06": -4.83}, "η": {"r²SCAN": 0.93, "LAK": 0.87, "HSE06": 0.96}}, {"nucleus": "¹¹⁵In of atom 53", "is": "the nearest metal to an H on metal", "neighbours": "O at 2.05, 2.06, 2.19 and 2.45 Å; H at 1.83 Å; nearest metal In at 3.12 Å", "from_the_defect_Å": 1.83, "in_the_perfect_film": "O at 2.06, 2.06, 2.06, 2.21 and 2.36 Å; nearest metal In at 3.10 Å", "moved_from_there_Å": 0.03, "in_the_perfect_film_in_r²SCAN": {"C_Q_MHz": -302, "η": 0.3}, "C_Q_MHz": {"r²SCAN": -280, "LAK": -275, "HSE06": -294}, "η": {"r²SCAN": 0.43, "LAK": 0.44, "HSE06": 0.42}}], "other_atoms_within_4_Å": {"columns": "the atom (and its neighbours), its distance from the defect in Å, C_Q in MHz in the perfect film in r²SCAN, the same here in r²SCAN, LAK and HSE06, and η here in r²SCAN", "rows": ["In 18 (5 O and 1 H, was 6 O) 2.13 98 -232 -230 -248 0.75", "In 17 (4 O and 1 H, was 5 O) 2.37 228 -234 -234 -251 0.19", "O 157 (In4) 2.71 1.82 2.07 1.97 2.17 0.69", "O 105 (In4) 2.76 5.08 4.93 4.63 5.17 0.44", "In 40 (5 O, was 6 O) 2.81 -217 314 309 334 0.52", "O 151 (In4) 2.82 -2.75 -2.29 -2.19 -2.43 0.40", "O 122 (In3) 3.05 3.28 3.93 3.54 4.22 0.50", "O 90 (In3, was In4) 3.06 4.22 5.09 4.65 5.41 0.15", "O 124 (In4) 3.12 3.51 3.28 3.01 3.51 0.38", "O 112 (In4) 3.13 2.68 3.57 3.37 3.70 0.67", "O 162 (In3) 3.14 5.60 5.62 5.11 5.91 0.42", "O 132 (In4) 3.54 2.20 2.19 2.02 2.33 0.42", "O 120 (In4) 3.57 -2.43 -2.68 -2.49 -2.85 0.25", "O 144 (In3) 3.75 4.91 5.56 5.25 5.82 0.60", "O 136 (In4) 3.92 -3.90 -4.22 -3.95 -4.49 0.70", "In 50 (6 O) 3.95 -157 -154 -152 -162 0.78"]}, "run_times": ["r²SCAN ground state, with core levels and field gradients, in VASP, 2 runs (180 atoms): 550 to 696 s each on 16 vCPUs (AMD EPYC).", "LAK ground state, with core levels and field gradients, in VASP (180 atoms): 684 s on 16 vCPUs (Intel Xeon).", "HSE06 ground state, with core levels and field gradients, in VASP (180 atoms): 3,237 s on 16 vCPUs (AMD EPYC)."]}